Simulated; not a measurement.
{"formula": "NaBr", "space_group": "Fm-3m", "property": "the elastic constants, and the bulk, shear and Young's moduli, in a hybrid", "method": {"name": "small strains in a hybrid, starting from the crystal as relaxed in r²SCANh", "program": "dft", "run_in": "r²SCANh", "as_run": ["The DFT code strained the relaxed crystal in r²SCANh. Its stresses are corrected for a coarse k-mesh by runs of r²SCAN."], "in_general": "The crystal is strained slightly along each independent direction, in the hybrid that relaxed it and its own magnetic order. Each cell's atoms are relaxed on a coarse k-mesh, and r²SCAN's change of stress on a fine one corrects for that, except in a magnetic or correlated insulator, or where a strain nearly closes r²SCAN's gap. The moduli are Hill's means at 0 K. The DFT code relaxes the crystal and each strained cell's atoms, and gives the stresses. Our own scripts combine them and fit the constants."}, "notes": ["The DFT code strained the relaxed crystal in r²SCANh. Its stresses are corrected for a coarse k-mesh by runs of r²SCAN."], "structure": {"cell": {"a": 5.95}, "sites": [["Na", "4a", 0, 0, 0], ["Br", "4b", 0.5, 0.5, 0.5]], "relaxed_in": "r²SCANh", "starting_structure": "a measured one from the Crystallography Open Database"}, "values": {"bulk_modulus_in_GPa": 22, "shear_modulus_in_GPa": 13, "Young's_modulus_in_GPa": 34}, "notes_on_the_results": {"notes": ["Elastic constants in GPa (atoms relaxed under strains of about 1%): C₁₁ = 46.7, C₁₂ = 9.7, C₄₄ = 10.9.", "A polycrystal, by Hill's mean: bulk modulus 22.1 GPa, shear modulus 13.5 GPa, Young's modulus 33.6 GPa, Poisson's ratio 0.25.", "Held at the hybrid's lattice and not its own, and with its atoms relaxed, r²SCAN gives a bulk modulus of 22.3 GPa and a shear modulus of 13.5 GPa."]}, "run_times": {"this_calculation": ["r²SCAN relaxation in a fixed cell for the elastic constants, 3 runs (2 atoms, 7×7×7 k-mesh, 1 step): 1 to 2 s each on 4 vCPUs, summing to 5 s.", "r²SCANh relaxation in a fixed cell for the elastic constants, 2 runs (2 atoms, 4×4×4 k-mesh, 1 step): 6 s each on 16 vCPUs (Intel Xeon).", "r²SCAN single point for the elastic constants, 4 runs (2 atoms): from 1 s (4×4×4 k-mesh) to 1 s (7×7×7 k-mesh) on 4 vCPUs (AMD EPYC), summing to 4 s.", "Together these used 3.8 vCPU-minutes."]}}